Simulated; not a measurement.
{"formula": "Na4BeP2", "space_group": "R-3m", "property": "orbital make-up of the electronic states", "method": {"name": "r²SCAN, with Löwdin's projections of the states", "program": "our DFT code", "known_error": "In our tests on 61 crystals, our DFT code and VASP agreed within 0.05 eV on a centre and 1 point on a share nine times in ten, but another choice of orbitals often changes a share by 10 to 60% of itself, and typically moves a centre by 0.1 eV, or by 0.3 for an early metal's d and 0.7 for a metal's p."}, "notes": ["Our DFT code projects the states on free atoms' orbitals, made orthogonal by Löwdin's method, and our own script averages over energy, so counts and shares are approximate.", "A shell's centre is the mean energy of the middle 80% of its filled states, over all its element's atoms, and its marks are the means around their 10% and 90% points. Its count includes its share of the bonds, so a formally empty shell has one too.", "Energies are from the valence-band top, and states are counted down to −17 eV. A shell may have gaps between its marks, so its centre is a mean and needn't be a level. Weight in a distant band can pull a mark far out, and the centre too.", "The shares of the highest filled and the lowest empty state are means over any states that are degenerate with them. Those within 0.3 eV can differ, since a flatter band nearby can outweigh that state.", "The remaining notes are on the crystal's structure and ground state.", "The gap in r²SCAN is typically 20 to 30% too narrow, by our tests."], "caution": "Some of these results are doubtful; see the notes after them.", "values": {"filled_shells": {"P 3p": {"electrons_per_atom": 4.5, "centre_eV": -1.35, "lower_mark_eV": -2.6, "upper_mark_eV": -0.3}}, "shares_within_0.3_eV_of_the_valence_band_top_percent": {"P 3p": 97, "the rest": 3}, "shares_within_0.3_eV_of_the_conduction_band_bottom_percent": {"P 3p": 7, "the rest": 93}, "shares_of_the_highest_filled_state_percent": {"P 3p": 98, "the rest": 2}, "shares_of_the_lowest_empty_state_percent": {"P 3p": 2, "the rest": 98}}, "structure": {"cell": {"a": 4.922, "c": 23.305}, "sites": [["Na", "6c", 0, 0, 0.2087], ["Na", "6c", 0, 0, 0.3879], ["Be", "3a", 0, 0, 0], ["P", "6c", 0, 0, 0.0848]], "relaxed_in": "r²SCAN", "starting_structure": "a calculated one, made by putting other elements into a structure from the Materials Project or the Crystallography Open Database and relaxing it with the learned potential PET-OMat"}, "ground_state": {"method": "r²SCAN", "program": "our DFT code", "energy_above_hull_meV_per_atom": 9, "magnetic_order": "none"}, "repeats": [{"of": "the analysis of the shells", "report": ["Our own script projected VASP's r²SCAN states of our DFT code's structure on free atoms' orbitals, made orthogonal by Löwdin's method, so counts and shares are approximate.", "Filled states per atom, of the shells that this analysis covers, with their centre, and in brackets their mean energies around the 10% and the 90% mark: P 3p, 4.5 electrons at −1.34 eV (−2.63 to −0.31).", "Energies are from the valence-band top, and states are counted down to −17 eV. A shell may have gaps between its marks, and a little weight in a distant band can pull either one far out."]}, {"of": "the analysis of the band edges", "report": ["Our own script projected VASP's r²SCAN states of our DFT code's structure on free atoms' orbitals, made orthogonal by Löwdin's method, so counts and shares are approximate.", "States within 0.3 eV of the valence-band top: 97% P 3p and 3% in other orbitals. The highest filled state itself is 98% P 3p.", "States within 0.3 eV of the conduction-band bottom: 7% P 3p and 93% in other orbitals. The lowest empty state itself is 2% P 3p and 98% in other orbitals.", "The analysis covers only P 3p, so any other shell, such as the s of Na and Be, counts among the other orbitals, however large its part."]}], "notes_on_the_results": {"notes": ["The rest of the states lies in shells that aren't named, such as most elements' outer s, or in no orbital, as between the atoms. At the conduction-band bottom it is so large that the named shells are a poor description. Most metals' empty p shells aren't projected on, so their neighbours' counts and shares take in part of that weight."]}, "run_times": {"this_property": ["Our DFT code, r²SCAN single point with density of states (7 atoms, 6×6×6 k-mesh, 13×13×13 k-mesh for the density of states): 11 s on 16 vCPUs (Intel Xeon)."]}}